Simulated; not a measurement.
{"formula": "Ga7BN8", "space_group": "Cm", "property": "surface energy and band edges", "of": {"face": "(0 2 1)", "terminations": ["Ga3BN4, with Ga4N3 at 0.87 Å beneath it as cut", "N, with Ga4N3 at 0.23 Å beneath it as cut"]}, "method": {"name": "r²SCAN on a slab, with HSE06 for the band edges that are marked so", "program": "dft", "known_error": "In our tests on ten faces, ionisation energies were on average 0.4 eV off in HSE06 and 0.8 in r²SCAN, and up to 1.1 and 1.7 too low (MgO), and seven faces' affinities 0.3 and 0.4 eV off on average, and up to 0.9 and 1.2; the surface energy is untested."}, "notes": ["The band edges are the crystal's own, and leave out the face's states in the gap, which either side may hold.", "The cut breaks 11.1 Ga–N (1.89 to 2.00 Å) and 1.6 B–N (1.70 Å) bonds per nm², for the two new faces together.", "The slab's two sides differ, so its energy and stress are their means, and any pair of numbers is in the order of the terminations.", "The slab is bare and stoichiometric. A learned potential (PET-OMat) chose its cut and starting positions, from which r²SCAN relaxed it, with its middle held. A reconstruction may have been missed.", "The remaining notes are on the crystal's structure and ground state.", "The gap in r²SCAN is typically 20 to 30% too narrow, by our tests."], "caution": "Some of these results are doubtful; see the notes after them.", "structure": {"cell": {"a": 10.127, "b": 6.215, "c": 7.377, "beta": 133.1}, "sites": [["Ga", "2a", 0, 0, 0], ["Ga", "2a", 0.0972, 0, 0.6761], ["Ga", "2a", 0.5184, 0, 0.0025], ["Ga", "4b", 0.2661, 0.2506, 0.5136], ["Ga", "4b", 0.3446, 0.2446, 0.1737], ["B", "2a", 0.5934, 0, 0.6744], ["N", "2a", 0.3287, 0, 0.0038], ["N", "2a", 0.4301, 0, 0.6711], ["N", "2a", 0.792, 0, 0.9683], ["N", "2a", 0.9101, 0, 0.6752], ["N", "4b", 0.0777, 0.2775, 0.5267], ["N", "4b", 0.1548, 0.2452, 0.1754]], "relaxed_in": "r²SCAN", "starting_structure": "an ordered model of a disordered alloy, made by putting other elements into a structure from the Materials Project or the Crystallography Open Database and relaxing it with the learned potential PET-OMat", "slab": {"atoms": 96, "thickness_A": 16.2, "surface_cell": {"a": 6.22, "b": 10.13, "gamma": 90.2}}}, "values": {"mean_surface_energy_J_per_m2": 1.57, "ionisation_energy_eV": [6.13, 5.18], "electron_affinity_eV": [3.59, 2.63], "ionisation_energy_hse06_eV": [6.57, 5.56], "electron_affinity_hse06_eV": [3.17, 2.16], "filled_surface_states_above_valence_top_eV": 0.16, "empty_surface_states_below_conduction_bottom_eV": 0.42, "mean_tensile_surface_stress_averaged_over_directions_N_per_m": -1.1, "outer_atoms_move_out_from_slab_middle_A": [{"Ga": -0.26, "N": {"least": -0.24, "greatest": 0.16}, "B": -0.51}, {"N": -0.33}]}, "ground_state": {"method": "r²SCAN", "program": "dft", "energy_above_hull_meV_per_atom": 136, "magnetic_order": "none"}, "notes_on_the_results": {"notes": ["The surface stress isn't converged with thickness: a thinner slab gives -0.6 N/m."]}, "run_times": {"this_property": ["The learned potential PET-OMat, first guess at the structure, which DFT may not use (16 atoms): 9 s on 4 vCPUs (AMD EPYC).", "The learned potential PET-OMat, screening and relaxations of candidate slabs, 4 runs (at most 128 atoms): from 1.8 min (1 face) to 9.1 min (14 faces) on 16 vCPUs, summing to 16 min.", "r²SCAN single point, 13 runs: from 10 s (64 atoms, 4 k-points, cell with vacuum) to 1.9 min (64 atoms, 81 k-points, cell with vacuum) on 16 vCPUs (AMD EPYC), summing to 7.8 min.", "r²SCAN single point, 6 runs: from 8 s (16 atoms, 80 k-points) to 25 s (32 atoms, 16 k-points, cell with vacuum) on 4 vCPUs (AMD EPYC), summing to 85 s.", "r²SCAN relaxation in a fixed cell, 6 runs (cell with vacuum): from 12 s (32 atoms, 9 k-points, 5 steps) to 76 s (96 atoms, 6 k-points, 9 steps) on 16 vCPUs (AMD EPYC), summing to 3.9 min.", "r²SCAN single point with band energies, 3 runs (cell with vacuum): from 28 s (48 atoms, 16 k-points, bands at 24 k-points) to 99 s (96 atoms, 9 k-points, bands at 20 k-points) on 16 vCPUs (AMD EPYC), summing to 3.2 min.", "r²SCAN single point with band energies, 2 runs (16 atoms, bands at 1 k-point): 6 s (45 k-points) and 10 s (63 k-points) on 4 vCPUs (AMD EPYC).", "HSE06 single point (16 atoms, 63 k-points): 19 s on 16 vCPUs (AMD EPYC).", "HSE06 single point, 3 runs (cell with vacuum): from 1.8 min (32 atoms, 9 k-points) to 15 min (64 atoms, 4 k-points) on 16 vCPUs (AMD EPYC), summing to 29 min.", "Together these used 16 vCPU-hours.", "These runs were for 4 cuts of its faces together."]}}